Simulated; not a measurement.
{"formula": "Ca4LuO(BO3)3", "space_group": "Cm", "property": "large polarons", "method": {"name": "r²SCAN, by Fröhlich's model and Feynman's solution of it, from the band masses, the Born charges and the vibrations at Γ", "program": "dft", "known_error": "In our tests on six simple semiconductors and halides, the electrons' coupling lay within 20% of the value that follows from measurements in five (listed by Devreese, arXiv:cond-mat/0004497) and was half of it in CuCl (whose measured phonon we took from memory), and holes, edges of d or f bands and compounds of Pb, Bi or Po weren't tested."}, "notes": ["r²SCAN puts lutetium's filled 4f level too high, which may make the holes too heavy. In our tests on 66 wide-gap oxides of Lu, their conductivity mass in r²SCAN was typically 1.5 times that on HSE06's bands, and in 20 it was over twice that.", "Masses are in electron masses, at the polar phonons' energy from each band edge, and α is the Fröhlich coupling. The model leaves out short-range forces, which can trap a carrier whatever its α.", "Here k is in the reciprocal vectors of the cell that is given.", "The remaining notes are on the crystal's structure and ground state.", "The gap in r²SCAN is typically 20 to 30% too narrow, by our tests."], "caution": "Some of these results are doubtful; see the notes after them.", "structure": {"cell": {"a": 8.043, "b": 15.949, "c": 3.487, "beta": 101.05}, "sites": [["Ca", "4b", 0, 0.1116, 0], ["Ca", "4b", 0.1177, 0.3172, 0.3208], ["Lu", "2a", 0.3632, 0, 0.6772], ["B", "2a", 0.7293, 0, 0.3715], ["B", "4b", 0.306, 0.1935, 0.752], ["O", "2a", 0.1943, 0, 0.1], ["O", "2a", 0.5545, 0, 0.2754], ["O", "4b", 0.146, 0.1745, 0.5559], ["O", "4b", 0.3158, 0.4253, 0.4194], ["O", "4b", 0.3318, 0.2677, 0.9531], ["O", "4b", 0.4395, 0.1386, 0.7441]], "relaxed_in": "r²SCAN", "starting_structure": "a calculated one from the Open Quantum Materials Database"}, "values": {"electron_frohlich_coupling": 2.84, "electron_polaron_binding_meV": 180, "electron_polaron_mass_m_e": 1.1, "hole_frohlich_coupling": null, "hole_polaron_binding_meV": null, "hole_polaron_mass_m_e": null, "mean_longitudinal_polar_phonon_meV": 61}, "ground_state": {"method": "r²SCAN", "program": "dft", "energy_above_hull_meV_per_atom": 7, "magnetic_order": "none"}, "notes_on_the_results": {"notes": ["ε∞ is 3.04 and ε₀ is 10.3, and 1/ε∞ − 1/ε₀, as a mean over directions, is 0.231. The longitudinal polar modes that screen most lie between 32 and 167 meV. One mean stands for them only roughly.", "Electrons, at Γ: the conductivity mass is 0.61, and α uses ⟨√m⟩² = 0.62. Summed over the polar modes, α is 2.84, and with a mean phonon of 61 meV the length √(ħ/2mω) is 10.0 Å. The polaron is bound by 180 meV, and its mass is 1.1.", "Holes, at Γ: the conductivity mass is 3.6, and α uses ⟨√m⟩² = 4.4. Summed over the polar modes, α is 7.51, and with a mean phonon of 61 meV the length √(ħ/2mω) is 3.8 Å. The polaron is bound by 539 meV, and its mass is 270. With the band's anisotropy, the coupling is taken to add to the polaron's mass as α = 9.31 would in a round band. By direction and band, the masses run from about 2.2 to 21 or more, so one mass stands for them only roughly. The polaron's binding and mass are unsure, since so strongly coupled a carrier may well trap itself and hop, which a large polaron's model doesn't describe. None of these numbers for the holes counts as a value, since in r²SCAN another valley at a point near k = (0.49, 0, −0.28), or a flat stretch of the band, lies within 0.05 eV of their edge, and the model leaves that out."]}, "run_times": {"this_property": ["r²SCAN DFPT Γ-point phonons, permittivity and Born charges with their ground state (18 atoms, 48 k-points, further k-points of its own for the field's response): 45 s on 16 vCPUs (AMD EPYC).", "r²SCAN single point with band energies (18 atoms, 48 k-points, bands at 105 k-points): 15 s on 16 vCPUs (AMD EPYC).", "r²SCAN single point with band energies, 3 runs (18 atoms, 48 k-points): from 16 s (bands at 10 k-points) to 20 s (bands at 15 k-points) on 4 vCPUs (AMD EPYC), summing to 54 s.", "Together these used 20 vCPU-minutes."]}}